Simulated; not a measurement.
{"formula": "Na5Li3Br8", "space_group": "R-3m", "property": "band gap", "method": {"name": "HSE06, without phonons or spin–orbit coupling, but for the values that name the coupling", "program": "dft"}, "notes": ["The change that spin–orbit coupling makes to the gap is from HSE06 made self-consistent with it."], "structure": {"cell": {"a": 8.166, "c": 20.096}, "sites": [["Na", "3a", 0, 0, 0], ["Na", "3b", 0, 0, 0.5], ["Na", "9d", 0.5, 0, 0.5], ["Li", "9e", 0.5, 0, 0], ["Br", "6c", 0, 0, 0.2559], ["Br", "18h", 0.1624, 0.8376, 0.5876]], "relaxed_in": "r²SCAN", "starting_structure": "a calculated one from the Alexandria database"}, "values": {"band_gap_eV": 5.6, "gap_type": "direct", "valence_top_at": "Γ", "conduction_bottom_at": "Γ", "least_direct_gap_eV": 5.6, "band_gap_with_spin_orbit_eV": 5.42, "least_direct_gap_with_spin_orbit_eV": 5.42}, "ground_state": {"method": "r²SCAN", "program": "dft", "energy_above_hull_meV_per_atom": 15, "band_gap_eV": 5.2, "magnetic_order": "none"}, "notes_on_the_results": {"on_the_method": {"known_error": "In our tests on ten ionic halides to which it gave 4 to 6 eV, HSE06 was 1.1 to 2.6 eV narrower than the measured band gap."}}, "run_times": {"this_property": ["HSE06 single point with band energies (16 atoms, 16 k-points, bands at 2 k-points): 24 s on 16 vCPUs (Intel Xeon).", "r²SCAN+SOC single point with band energies (16 atoms, 16 k-points, with a search for the band edges over many further k-points): 9 s on 16 vCPUs (Intel Xeon).", "HSE06+SOC single point (16 atoms, 16 k-points): 49 s on 16 vCPUs (Intel Xeon).", "Together these used 22 vCPU-minutes."]}}